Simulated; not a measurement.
{"formula": "Y5Rh2Ir", "space_group": "Pbam", "property": "orbital make-up of the electronic states", "method": {"name": "r²SCAN, with Löwdin's projections of the states", "program": "our DFT code", "known_error": "In our tests on 61 crystals, our DFT code and VASP agreed within 0.05 eV on a centre and 1 point on a share nine times in ten, but another choice of orbitals often changes a share by 10 to 60% of itself, and typically moves a centre by 0.1 eV, or by 0.3 for an early metal's d and 0.7 for a metal's p."}, "notes": ["Our DFT code projects the states on free atoms' orbitals, made orthogonal by Löwdin's method, and our own script averages over energy, so counts and shares are approximate.", "A shell's centre is the mean energy of the middle 80% of its filled states, over all its element's atoms, and its marks are the means around their 10% and 90% points. Its count includes its share of the bonds, so a formally empty shell has one too.", "Energies are from the Fermi level, and states are counted down to −12 eV, or −17 for Y 4d. A shell may have gaps between its marks, so its centre is a mean and needn't be a level. Weight in a distant band can pull a mark far out, and the centre too.", "Densities of states are of both spins, and are converged to about 5%, except beside narrow peaks and in dips. Those at the Fermi level are averaged over about 0.1 eV, so beside a steep edge they take in its tail.", "The rest of the states lies in shells that aren't named, such as most elements' outer s, or in no orbital, as between the atoms. Most metals' empty p shells aren't projected on, so their neighbours' counts and shares take in part of that weight.", "The d shell of Y is wide enough to take in part of the neighbours' states, so its weight in the filled states and at the Fermi level can be too high.", "These states are calculated without spin–orbit coupling, which would split Ir 5d."], "values": {"filled_shells": {"Y 4d": {"electrons_per_atom": 1.9, "centre_eV": -2.17, "lower_mark_eV": -3.5, "upper_mark_eV": -0.4}, "Rh 4d": {"electrons_per_atom": 8.5, "centre_eV": -2.27, "lower_mark_eV": -3.0, "upper_mark_eV": -1.6}, "Ir 5d": {"electrons_per_atom": 8.1, "centre_eV": -2.91, "lower_mark_eV": -3.5, "upper_mark_eV": -2.1}}, "states_at_the_fermi_level_per_eV_per_atom": 0.49, "mean_states_per_eV_per_atom_in_ranges_from_the_fermi_level": {"−1.5 to 0 eV": 0.49, "−0.3 to 0 eV": 0.58, "0 to 0.3 eV": 0.45, "0 to 1.5 eV": 0.93}, "shares_at_the_fermi_level_percent": {"Y 4d": 67, "Rh 4d": 10, "Ir 5d": 2, "the rest": 21}, "states_at_the_fermi_level_per_eV_per_atom_of_its_element": {"Y 4d": 0.53, "Rh 4d": 0.2, "Ir 5d": 0.078}}, "structure": {"cell": {"a": 7.561, "b": 12.198, "c": 4.199}, "sites": [["Y", "2a", 0, 0, 0], ["Y", "4g", 0.1679, 0.2971, 0], ["Y", "4h", 0.1712, 0.596, 0.5], ["Rh", "4h", 0.0258, 0.8277, 0.5], ["Ir", "2c", 0, 0.5, 0]], "relaxed_in": "r²SCAN", "starting_structure": "a calculated one from the Alexandria database"}, "ground_state": {"method": "r²SCAN", "program": "our DFT code", "energy_above_hull_meV_per_atom": 51, "magnetic_order": "none"}, "notes_on_the_results": {"notes": ["Within 1.5 eV of the Fermi level the density of states, per eV and atom and averaged over about 0.1 eV, is highest (1.29) at +0.75 eV. Within 1.5 eV of the Fermi level it is lowest (0.27) at −1.40 eV."]}, "run_times": {"this_property": ["Our DFT code, r²SCAN single point with density of states (16 atoms, 135 k-points, 864-point k-mesh for the density of states): 83 s on 16 vCPUs (Intel Xeon)."]}}